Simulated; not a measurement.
{"formula": "Ca2ZnIrO6", "space_group": "C2/m", "property": "relaxed structure and formation energy", "method": {"name": "r²SCAN", "program": "dft", "known_error": "On oxides and halides in our tests, it missed measured formation enthalpies by 0.07 eV per atom and volumes by 1% on average. Its competing phases and elements may have used any of our builds. Put on one zero, their energies agreed within 0.13 meV per atom in nine of ten, but about one magnetic run in fifty ended in another state."}, "notes": ["A learned potential took the relaxation's first steps, and DFT finished it. No distortion of lower symmetry was looked for, except any that an order of spins or orbitals brings, so the crystal may be unstable against one.", "The values with spin–orbit coupling rest on a further run, with no atom moved and the spins started along c. All the others leave it out.", "The hull is built from a list of measured and predicted phases of these elements, in the same method. Most of those were relaxed by a learned potential and then loosely by DFT, which in a few left the potential's cell as it was.", "In our tests the cohesive energies of 22 transition metals missed by 0.4 eV per atom on average, and a compound carries its elements' errors in proportion.", "A label such as O1 counts that element's sites, in the structure's order.", "The formation energy is relative to fcc Ca, hcp Zn, fcc Ir and O₂ molecules.", "Our list of phases has no other structure of this formula, so none was compared.", "Its gap is called direct or indirect in the zone of the magnetic cell, which is twice as large as the crystal's primitive cell and folds its bands.", "With spin–orbit coupling a gap in r²SCAN is usually too narrow, so it needn't be nearer the real one than the gap without.", "The magnetic orders were compared without spin–orbit coupling, which is strong on Ir, and can change which is lowest.", "r²SCAN can choose the wrong magnetic order, or give one to a crystal that really has none."], "caution": "Some of these results are doubtful; see the notes after them.", "structure": {"cell": {"a": 9.444, "b": 5.451, "c": 5.508, "beta": 124.85}, "sites": [["Ca", "4i", 0.2491, 0, 0.7315], ["Zn", "2a", 0, 0, 0], ["Ir", "2d", 0, 0.5, 0.5], ["O", "4i", 0.2627, 0, 0.1623], ["O", "8j", 0.0564, 0.2545, 0.3165]], "relaxed_in": "r²SCAN", "before_relaxation": {"source": "a calculated one from the Alexandria database", "space_group": "C2/m", "cell": {"a": 9.582, "b": 5.539, "c": 5.558, "beta": 124.63}, "sites": [["Ca", "4i", 0.249, 0, 0.7273], ["Zn", "2a", 0, 0, 0], ["Ir", "2d", 0, 0.5, 0.5], ["O", "4i", 0.2648, 0, 0.159], ["O", "8j", 0.0599, 0.2544, 0.3197]]}}, "values": {"formation_energy_eV_per_atom": -1.99, "energy_above_hull_meV_per_atom": 14, "cohesive_energy_eV_per_atom": 4.97, "band_gap_eV": 0.6, "gap_is_direct": false, "least_direct_gap_eV": 0.76, "density_g_per_cm3": 6.19, "volume_Å3_per_atom": 11.63, "magnetic_order": "antiferromagnetic", "kind_of_order_is_decided_in_this_method": true, "net_moment_μB_per_formula_unit": 0.0, "formation_energy_with_spin_orbit_eV_per_atom": -1.998, "band_gap_with_spin_orbit_eV": 0.43, "dimensions_of_bonding": 3, "is_polar": false, "nearest_neighbours_Å": {"Ir–O": 1.93, "Zn–O": 2.05, "Ca–O": 2.3}, "neighbours": {"Ca": "7 O (5 at 2.30 to 2.41 and 2 at 2.80 Å) [4 more O at 3.07 to 3.15 Å]", "Zn": "6 O (4 at 2.05 and 2 at 2.10 Å) [ZnO₆ octahedron, angles 85 to 95°]", "Ir": "6 O at 1.93 Å [IrO₆ octahedron]", "O1": "1 Ir at 1.93 Å, 1 Zn at 2.10 Å and 3 Ca (1 at 2.30 and 2 at 2.80 Å)", "O2": "1 Ir at 1.93 Å, 1 Zn at 2.05 Å (Ir–O–Zn 155°) and 2 Ca at 2.39 and 2.41 Å"}, "shortest_distances_of_other_pairs_Å": {"Ca–Ir": 3.27, "Ca–Zn": 3.31, "Ca–Ca": 3.74, "Zn–Ir": 3.87}, "lowest_mixture_of_other_formulas": [{"formula": "Ca3IrO6", "space_group": "R-3", "share_of_atoms": 0.5, "formation_energy_eV_per_atom": -2.364, "structure_is_from": "OQMD"}, {"formula": "Ca2Ir2O7", "space_group": "Fd-3m", "share_of_atoms": 0.275, "formation_energy_eV_per_atom": -1.795, "structure_is_from": "Alexandria"}, {"formula": "ZnO", "space_group": "P6_3mc", "share_of_atoms": 0.2, "formation_energy_eV_per_atom": -1.636, "structure_is_from": "the Materials Project"}, {"formula": "O2", "space_group": "C2/m", "share_of_atoms": 0.025, "formation_energy_eV_per_atom": -0.028, "structure_is_from": "the Materials Project"}], "energy_above_that_mixture_meV_per_atom": 14}, "notes_on_the_results": {"notes": ["Through its 7 O, Ca shares edges with 4 Ca, 3 Zn and 3 Ir, and corners with 2 Ca, 1 Zn and 1 Ir. Through its 6 O, Zn shares edges with 6 Ca, and corners with 2 Ca and 6 Ir. Through its 6 O, Ir shares edges with 6 Ca, and corners with 2 Ca and 6 Zn.", "Without a U, the gap in r²SCAN of a compound with moments on an open d shell can be several times too narrow."]}, "run_times": {"relaxation_and_ground_state": ["The learned potential PET-MAD, first guess at the structure, which DFT may not use (10 atoms): 10 s on 4 vCPUs (AMD EPYC).", "r²SCAN single point, 7 runs (10 atoms): from 8 s (5×5×5 k-mesh, light settings) to 12 s (128 k-points, spin-polarised, light settings) on 4 vCPUs, summing to 70 s.", "r²SCAN single point, 8 runs (spin-polarised): from 7 s (20 atoms, 60 k-points, light settings) to 17 s (20 atoms, 168 k-points) on 16 vCPUs (AMD EPYC), summing to 84 s.", "r²SCAN relaxation, 2 runs (spin-polarised): 11 s (10 atoms, 162 k-points, 5 steps) and 30 s (20 atoms, 168 k-points, 4 steps) on 16 vCPUs (AMD EPYC).", "r²SCAN single point with band energies, 4 runs (20 atoms, spin-polarised): from 10 s (60 k-points, bands at 12 k-points) to 55 s (168 k-points, bands at 276 k-points) on 16 vCPUs (AMD EPYC), summing to 1.9 min.", "r²SCAN+SOC single point with band energies, 2 runs (20 atoms, 60 k-points): 39 s (with a search for the band edges over many further k-points) and 41 s (bands at 12 k-points) on 16 vCPUs (AMD EPYC).", "Together these used 91 vCPU-minutes."]}}